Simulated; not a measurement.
{"formula": "SiAs", "space_group": "C2/m", "property": "point defect", "of": {"defect": "Sn on As's site", "site": ["As", "4i", 0.0383, 0, 0.322]}, "method": {"name": "DD-RSH-CAM supercell at one k-point, with the atoms held where r²SCAN+rVV10 left them after a search in PBEsol, and corrected for its size", "program": "VASP 6.6.1, with our DFT code for the band gap and the permittivities, our DFT code for the step to the valence-band top, and pydefect 0.10.1 for the correction", "known_error": "Four deep acceptors' levels were 0.4 to 1.2 eV deeper than measured. Any check of this hybrid's levels against measurement, here or in the notes, used r²SCAN's step from the supercell's highest filled level to the valence-band top. None was repeated with the hybrid's own step, which is used here. That step is calculated in our DFT code, and is taken to be the same in VASP."}, "notes": ["Charges from +1 to −1 were calculated, in a supercell of 48 atoms whose images lie 9.8 Å apart. There, at one mean-value k-point, away from Γ, VASP relaxed nine defect structures with PBEsol, and then, with r²SCAN+rVV10, the best at each charge that the defect held. A relaxation stops, often at its first step in the second functional, once it is predicted to gain under 4 meV more in the first or 8 meV in the second, and that gain is counted. One that runs out of steps may have up to 50 meV left. The size correction (after Kumagai and Oba) uses a static permittivity of 7.7 to 11.7 by axis. Of three sites it is on the one that is lowest at a charge of −1, by 0.04 and 0.11 eV in PBEsol. Its other charges were started only there, and on another site its levels may differ.", "Only the nearest neighbours are listed, so longer bonds may be left out.", "The remaining notes are on the crystal's structure and ground state.", "The gap in r²SCAN+rVV10 is typically 20 to 30% too narrow, by our tests."], "caution": "Some of these results are doubtful; see the notes after them.", "structure": {"cell": {"a": 16.235, "b": 3.67, "c": 9.63, "beta": 107.04}, "sites": [["Si", "4i", 0.0665, 0, 0.0901], ["Si", "4i", 0.2629, 0, 0.7063], ["Si", "4i", 0.368, 0, 0.5853], ["As", "4i", 0.0383, 0, 0.322], ["As", "4i", 0.3342, 0, 0.3282], ["As", "4i", 0.3496, 0, 0.9524]], "relaxed_in": "r²SCAN+rVV10", "starting_structure": "a calculated one from the Open Quantum Materials Database"}, "values": {"host_band_gap_eV": 1.58, "stable_charges": [0, -1], "transition_levels": [{"charges": "0/-1", "above_valence_band_eV": null, "below_conduction_band_eV": null}]}, "ground_state": {"method": "r²SCAN+rVV10", "program": "our DFT code", "energy_above_hull_meV_per_atom": 0, "magnetic_order": "none"}, "notes_on_the_results": {"notes": ["VASP then ran DD-RSH-CAM on three of the defect's structures and on the perfect cell, with the atoms held. Those are the states that were stable in r²SCAN or might become so, and the hybrid hasn't tested any other charge. The valence-band top is the perfect cell's highest level, moved by DD-RSH-CAM's own step from its k-point to the true top, and the gap of 1.6 eV is DD-RSH-CAM's by our DFT code. The step from the perfect cell's highest filled level to the valence-band top is 0.51 eV, by two DD-RSH-CAM runs in our DFT code on r²SCAN+rVV10's structures: the perfect supercell at its one k-point, and the crystal's own cell on a k-mesh. Having only one k-point shifts that level, usually downwards through the exact exchange, and counting the step from it cancels that error. DD-RSH-CAM's share of exact exchange falls from 100% at short range to 11% at long range, which is the inverse of the crystal's electronic permittivity, and is half way between at 0.4 Å.", "A carrier is widely spread in the hybrid. In so small a cell its exchange with itself and the size correction then make its level too deep, so that isn't settled. In our tests such acceptors came out 0.15 to 0.35 eV deeper than measured.", "As the Fermi level rises through the gap, the defect's charge goes from 0 to −1. (0/−1) isn't settled, and came out 0.28 eV above the valence-band top and 1.30 eV below the conduction-band bottom. No positive state was found to be stable in the gap (though the crossing (+1/0) lies only 0.13 eV inside the valence band).", "Counting from the valence-band top, the study from r²SCAN+rVV10's energies, in HSE06's gap of 1.5 eV, has (0/−1) shallow, about 0.083 eV from the valence-band top by a hydrogen-like model.", "At a charge of −1, it has 3 Si at 2.60 to 2.66 Å, where As had 3 Si at 2.39 Å, and lies 0.5 Å off the site. At a charge of 0, with one unpaired electron and 35% of the atoms' spin on one Sn, it has 3 Si at 2.59 to 2.64 Å, where As had 3 Si at 2.39 Å, and lies 0.4 Å off the site.", "At a charge of 0 a carrier has a wide orbital, which in so small a cell gains up to 0.19 eV too much by exchange with itself, so it may be bound that much less."]}, "run_times": {"this_property": ["Our DFT code, r²SCAN DFPT permittivity and Born charges with their ground state (12 atoms, 96 k-points, further k-points of its own for the field's response): 2.9 min on 4 vCPUs (Intel Xeon Platinum 8559C).", "Our DFT code, RPA@r²SCAN dielectric matrix at one q-point with its ground state (12 atoms, 3 k-points, 1,144 empty bands, 150 eV screening cutoff): 20 s on 16 vCPUs (AMD EPYC).", "Our DFT code, DD-RSH-CAM single point (12 atoms, 60 k-points): 1.8 min on 16 vCPUs (AMD EPYC).", "Our DFT code, DD-RSH-CAM's screened stand-in single point with band energies (12 atoms, 60 k-points, bands at 4 k-points): 2.5 min on 16 vCPUs (AMD EPYC).", "Our DFT code, r²SCAN single point, 2 runs (12 atoms): 6 s (36 k-points) and 26 s (144 k-points) on 4 vCPUs (Intel Xeon).", "Our DFT code, r²SCAN single point with band energies, 5 runs (12 atoms): from 7 s (36 k-points, bands at 15 k-points) to 22 s (36 k-points, bands at 90 k-points) on 4 vCPUs, summing to 61 s.", "Our DFT code, HSE06 single point with band energies (12 atoms, 60 k-points, bands at 4 k-points): 1.9 min on 16 vCPUs (AMD EPYC).", "Our DFT code, r²SCAN DFPT Γ-point phonons, permittivity and Born charges with their ground state (12 atoms, 96 k-points, further k-points of its own for the field's response): 77 s on 16 vCPUs (AMD EPYC).", "pydefect, finite-size charge corrections, 11 runs: 2 to 3 s each on 4 vCPUs (AMD EPYC), summing to 25 s.", "Our DFT code, DD-RSH-CAM single point of the perfect supercell for the step to the valence-band top (48 atoms, 1 k-point): 30 s on 16 vCPUs (Intel Xeon).", "Our DFT code, DD-RSH-CAM single point with band edges for the step to the valence-band top (12 atoms, 84 k-points): 1.8 min on 16 vCPUs (Intel Xeon).", "Its runs, timed or not, include those on the perfect crystal, and the semilocal search for the defect's structures."]}}